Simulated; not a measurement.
{"material": "amorphous Zr₀.₇Ti₀.₃O₂ on Ge", "family": "amorphous insulators on silicon, germanium and other cubic channels", "design": {"channel": "Ge", "host": "Zr", "guest": "Ti", "share": 0.3, "nitrogen": 0}, "what": "one cell of amorphous Zr₀.₇Ti₀.₃O₂", "formula": "Ti10Zr23O66", "method": "Quenched from the melt with the learned potential PET-MAD, which also gave the vibrations, and relaxed with its cell in r²SCAN (our DFT code). The gap with vibrations is from one snapshot, so its difference from the gap at rest is noisy. A gap is at Γ. It passes over one filled level for every 20 anions, and up to as many empty ones that are spread over fewer than ten atoms. The optical permittivity is from r²SCAN in VASP.", "check_against_measurements": {"summary": "This method failed its check, against internal photoemission from one group on 12 channels and photoemission from seven groups on silicon. Between channels, a change in the insulator's conduction edge over the channel's valence edge was 0.68 eV off (root mean square), where 0.5 was allowed and predicting no change gives 0.70. A change of insulator was 0.69 eV off for electrons, against 0.64, and 0.87 for holes, against 0.92. Without silica, both were about twice as far off as predicting no change. Against internal photoemission, the conduction edges of insulators other than silica lay 0.5 eV too low on silicon, on average, and 0.5 eV too high on germanium. Barriers for holes were 0.7 eV too high on average, and Al₂O₃'s and HfO₂'s on silicon 0.9 to 2.3 eV too high. Nine of the alloy channels weren't compared, SiGe among them. The channel's gap, which the barrier for electrons subtracts, is unchecked, as are the density, the permittivity and the bonds.", "properties": {}}, "caveats": ["By our own rule, a cell is partly crystallised if its cations' strongest Bragg peak is over half a perfect crystal's. Glassy ones have 0.15 to 0.4 of it, and some lie between.", "The hybrid's gaps of these glasses can miss those of real films by about 2 eV either way. Silica's is 9.9 eV against a measured 8.9 (Afanas'ev and Stesmans, 2000)."], "quench_ps": 13.8, "partly_crystallised": false, "density_g_cm3": 4.804, "optical_permittivity_zz": 4.806, "gap_ev": {"r2scan": 3.47, "hse06": 4.739, "dielectric_dependent_pbe0": 5.089, "dielectric_dependent_pbe0_with_vibrations": 4.566}, "cations": {"Ti": {"anions_around": 5.8, "median_bond_angstrom": 1.944}, "Zr": {"anions_around": 6.652, "median_bond_angstrom": 2.143}}, "largest_force_left_ev_angstrom": 0.049, "structure_from_learned_potential": {"lattice_angstrom": [[10.885, 0.0, 0.0], [0.0, 10.885, 0.0], [0.0, 0.0, 10.885]], "sites_fractional": [["Ti", 0.6959, 0.3243, 0.6399], ["O", 0.8565, 0.858, 0.5249], ["O", 0.9719, 0.1092, 0.8488], ["O", 0.4946, 0.0559, 0.1948], ["Zr", 0.1246, 0.3446, 0.3275], ["Zr", 0.222, 0.5537, 0.5395], ["Zr", 0.843, 0.2178, 0.2656], ["Zr", 0.6874, 0.7568, 0.5456], ["O", 0.2491, 0.3156, 0.1892], ["O", 0.5509, 0.3539, 0.1328], ["O", 0.0091, 0.9406, 0.6858], ["Zr", 0.9794, 0.2973, 0.6015], ["O", 0.0452, 0.4936, 0.267], ["O", 0.5787, 0.2972, 0.5246], ["O", 0.0131, 0.6662, 0.0683], ["Zr", 0.3552, 0.9111, 0.1771], ["Zr", 0.2526, 0.1489, 0.6495], ["O", 0.2725, 0.3953, 0.4314], ["Ti", 0.629, 0.0221, 0.7298], ["O", 0.7236, 0.879, 0.7207], ["O", 0.2552, 0.9553, 0.5956], ["O", 0.099, 0.3413, 0.9499], ["O", 0.95, 0.3062, 0.3986], ["O", 0.3689, 0.246, 0.764], ["O", 0.7297, 0.621, 0.4153], ["Ti", 0.4282, 0.6058, 0.7101], ["O", 0.2431, 0.5664, 0.9966], ["O", 0.5083, 0.5022, 0.3448], ["Zr", 0.314, 0.8661, 0.7478], ["Ti", 0.3871, 0.1091, 0.8956], ["Ti", 0.0565, 0.9743, 0.8922], ["O", 0.5595, 0.677, 0.6445], ["O", 0.4273, 0.4829, 0.8568], ["O", 0.4019, 0.4868, 0.5877], ["Ti", 0.258, 0.0026, 0.4249], ["Ti", 0.4506, 0.3872, 0.4451], ["O", 0.952, 0.8, 0.8632], ["Zr", 0.8175, 0.1971, 0.8884], ["O", 0.376, 0.9879, 0.0061], ["O", 0.4276, 0.7507, 0.1391], ["Zr", 0.0582, 0.9899, 0.2004], ["O", 0.4676, 0.9965, 0.7759], ["O", 0.4579, 0.2517, 0.3337], ["O", 0.4235, 0.7339, 0.8436], ["O", 0.0544, 0.4667, 0.5201], ["Zr", 0.4114, 0.6386, 0.9981], ["Zr", 0.5706, 0.3793, 0.9373], ["O", 0.3157, 0.7141, 0.6317], ["O", 0.1805, 0.8208, 0.8647], ["O", 0.6025, 0.0213, 0.5639], ["O", 0.4015, 0.9307, 0.3703], ["O", 0.9445, 0.6748, 0.3818], ["Zr", 0.246, 0.3853, 0.8372], ["O", 0.239, 0.0648, 0.2555], ["O", 0.8053, 0.1739, 0.0834], ["Zr", 0.6639, 0.0487, 0.0919], ["Zr", 0.8131, 0.5292, 0.8026], ["O", 0.1445, 0.2983, 0.7019], ["O", 0.7113, 0.0362, 0.908], ["O", 0.7241, 0.886, 0.124], ["O", 0.9225, 0.056, 0.3219], ["O", 0.9642, 0.9403, 0.0331], ["O", 0.1813, 0.8382, 0.1774], ["O", 0.8673, 0.1525, 0.5711], ["O", 0.6673, 0.8433, 0.3797], ["O", 0.2179, 0.5438, 0.746], ["Zr", 0.5324, 0.0829, 0.4023], ["O", 0.8687, 0.3256, 0.7532], ["Ti", 0.8845, 0.826, 0.7068], ["Ti", 0.7973, 0.7645, 0.3085], ["O", 0.99, 0.5394, 0.8218], ["Zr", 0.8553, 0.7738, 0.0372], ["O", 0.9394, 0.8279, 0.2264], ["Zr", 0.1018, 0.6502, 0.906], ["O", 0.5672, 0.549, 0.0398], ["O", 0.8271, 0.6669, 0.6621], ["O", 0.1116, 0.153, 0.5155], ["Zr", 0.0816, 0.6877, 0.2573], ["O", 0.1063, 0.9273, 0.3962], ["O", 0.7705, 0.6521, 0.9246], ["Zr", 0.6375, 0.5141, 0.2153], ["O", 0.6388, 0.4399, 0.7442], ["O", 0.749, 0.3771, 0.9451], ["O", 0.3622, 0.1324, 0.4973], ["O", 0.7614, 0.6574, 0.1818], ["O", 0.2345, 0.0473, 0.8112], ["O", 0.0317, 0.2225, 0.1928], ["O", 0.3129, 0.2468, 0.9874], ["Ti", 0.1463, 0.2364, 0.0628], ["O", 0.7759, 0.4056, 0.2716], ["O", 0.2045, 0.6556, 0.3925], ["Zr", 0.8865, 0.5002, 0.4054], ["O", 0.6726, 0.19, 0.7498], ["O", 0.5317, 0.1861, 0.9788], ["Zr", 0.9663, 0.0097, 0.5059], ["O", 0.8155, 0.4178, 0.5584], ["O", 0.6858, 0.127, 0.2954], ["Zr", 0.4192, 0.23, 0.1557], ["O", 0.1367, 0.0691, 0.0299]]}, "structure_after_r2scan": {"lattice_angstrom": [[10.99, 0.143, -0.204], [0.143, 10.452, -0.102], [-0.204, -0.102, 10.938]], "sites_fractional": [["Ti", 0.7032, 0.3117, 0.6365], ["O", 0.8417, 0.8793, 0.5106], ["O", 0.9674, 0.0923, 0.837], ["O", 0.493, 0.0483, 0.1971], ["Zr", 0.1189, 0.3393, 0.3443], ["Zr", 0.2284, 0.5539, 0.5496], ["Zr", 0.8384, 0.2288, 0.262], ["Zr", 0.6777, 0.7988, 0.5342], ["O", 0.2417, 0.323, 0.1986], ["O", 0.5334, 0.3694, 0.1416], ["O", 0.0267, 0.919, 0.6571], ["Zr", 0.9796, 0.3086, 0.609], ["O", 0.0354, 0.4931, 0.2748], ["O", 0.5888, 0.2664, 0.5204], ["O", 0.011, 0.658, 0.0619], ["Zr", 0.3539, 0.9019, 0.1801], ["Zr", 0.2543, 0.1491, 0.6502], ["O", 0.274, 0.3928, 0.4388], ["Ti", 0.6261, 0.0088, 0.7467], ["O", 0.7372, 0.8793, 0.7194], ["O", 0.2603, 0.9519, 0.596], ["O", 0.0977, 0.3563, 0.9548], ["O", 0.939, 0.3154, 0.4029], ["O", 0.3689, 0.2416, 0.7722], ["O", 0.7128, 0.6516, 0.3948], ["Ti", 0.4676, 0.599, 0.7065], ["O", 0.2495, 0.5578, 0.9866], ["O", 0.5097, 0.4969, 0.3649], ["Zr", 0.3151, 0.8574, 0.7504], ["Ti", 0.3799, 0.102, 0.9028], ["Ti", 0.0656, 0.9698, 0.9009], ["O", 0.5913, 0.671, 0.6405], ["O", 0.4331, 0.4816, 0.8578], ["O", 0.4083, 0.4708, 0.6015], ["Ti", 0.2679, 0.9995, 0.4253], ["Ti", 0.4527, 0.3756, 0.4532], ["O", 0.9598, 0.8013, 0.8548], ["Zr", 0.8169, 0.1877, 0.8891], ["O", 0.3754, 0.9694, 0.006], ["O", 0.4354, 0.7322, 0.153], ["Zr", 0.0588, 0.995, 0.2015], ["O", 0.4639, 0.9905, 0.7831], ["O", 0.4543, 0.2411, 0.3377], ["O", 0.4433, 0.7335, 0.8397], ["O", 0.056, 0.4698, 0.5227], ["Zr", 0.4129, 0.6408, 0.992], ["Zr", 0.5734, 0.3795, 0.9494], ["O", 0.3389, 0.7029, 0.6325], ["O", 0.1874, 0.8111, 0.8686], ["O", 0.5882, 0.9824, 0.5703], ["O", 0.4043, 0.9176, 0.3713], ["O", 0.937, 0.6894, 0.3829], ["Zr", 0.2499, 0.3894, 0.8452], ["O", 0.244, 0.0643, 0.2577], ["O", 0.803, 0.1714, 0.0823], ["Zr", 0.6575, 0.0529, 0.0982], ["Zr", 0.8022, 0.5397, 0.7722], ["O", 0.1411, 0.2952, 0.7141], ["O", 0.7051, 0.0233, 0.9134], ["O", 0.7333, 0.8877, 0.1311], ["O", 0.917, 0.0586, 0.3174], ["O", 0.9665, 0.9404, 0.0329], ["O", 0.1825, 0.8307, 0.1763], ["O", 0.8671, 0.1601, 0.5695], ["O", 0.6545, 0.8867, 0.3611], ["O", 0.2022, 0.5455, 0.7473], ["Zr", 0.5472, 0.0672, 0.3999], ["O", 0.8603, 0.3216, 0.7546], ["Ti", 0.8981, 0.8243, 0.6932], ["Ti", 0.7901, 0.7891, 0.2927], ["O", 0.9763, 0.5369, 0.8061], ["Zr", 0.8574, 0.7711, 0.0287], ["O", 0.9425, 0.8309, 0.2211], ["Zr", 0.0948, 0.6404, 0.8991], ["O", 0.5758, 0.5582, 0.0382], ["O", 0.8414, 0.6718, 0.632], ["O", 0.1101, 0.1702, 0.5104], ["Zr", 0.0769, 0.6869, 0.2638], ["O", 0.1095, 0.9323, 0.3906], ["O", 0.7654, 0.664, 0.9019], ["Zr", 0.6254, 0.5388, 0.2274], ["O", 0.6328, 0.4332, 0.7369], ["O", 0.7464, 0.3668, 0.9459], ["O", 0.3618, 0.1317, 0.5009], ["O", 0.7654, 0.6617, 0.1749], ["O", 0.2328, 0.0445, 0.8133], ["O", 0.0298, 0.2212, 0.1982], ["O", 0.3048, 0.2447, 0.994], ["Ti", 0.142, 0.2495, 0.0698], ["O", 0.7633, 0.4206, 0.2767], ["O", 0.1976, 0.6584, 0.4044], ["Zr", 0.8782, 0.5162, 0.4129], ["O", 0.6766, 0.1751, 0.7475], ["O", 0.5263, 0.1829, 0.9899], ["Zr", 0.97, 0.0144, 0.4968], ["O", 0.8091, 0.4316, 0.5672], ["O", 0.6833, 0.1385, 0.2864], ["Zr", 0.4131, 0.235, 0.1626], ["O", 0.1367, 0.0729, 0.0328]]}, "run_times": ["r²SCAN and HSE06 on the channel's crystal in our DFT code (8 atoms): 44 s on 16 vCPUs (Intel Xeon).", "melt, quench and vibrations of the glass with PET-MAD, 6 runs (99 atoms): 1,515 to 1,631 s each on 4 vCPUs (AMD EPYC).", "r²SCAN relaxation of the glass in our DFT code, 6 runs (99 atoms): 95 to 451 s each on 16 vCPUs (AMD EPYC, Intel Xeon).", "levels of the glass in our DFT code, once with HSE06 and twice with dielectric-dependent PBE0, 6 runs (99 atoms): 178 to 382 s each on 16 vCPUs (AMD EPYC, Intel Xeon).", "melt and quench of the insulator on the channel with PET-MAD, 10 runs (224 atoms): 711 to 2,291 s each on 16 vCPUs (AMD EPYC, Intel Xeon).", "r²SCAN relaxation of the stack in our DFT code, 10 runs (224 atoms): 190 to 788 s each on 16 vCPUs (AMD EPYC, Intel Xeon)."]}